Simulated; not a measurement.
{"formula": "K2TeO3", "space_group": "P-3", "property": "point defect", "of": {"defect": "K vacancy", "site": ["K", "1b", 0, 0, 0.5]}, "method": {"name": "HSE06 supercell at one k-point, with the atoms held where r²SCAN left them after a search in PBEsol, and corrected for its size", "program": "VASP 6.6.1, with our DFT code for the band gap and the permittivities, and pydefect 0.10.1 for the correction", "known_error": "This sort of defect wasn't checked systematically, but donors' levels deeper than 0.1 eV were 0.3 eV from measured ones on average, and anion vacancies' 0.5 eV; it binds localised holes less deeply than our study in r²SCAN, by up to 2 eV in the widest gaps."}, "notes": ["The remaining notes are on the crystal's structure and ground state.", "The gap in r²SCAN is typically 20 to 30% too narrow, by our tests."], "caution": "Some of these results are doubtful; see the notes after them.", "structure": {"cell": {"a": 6.293, "c": 7.045}, "sites": [["K", "1a", 0, 0, 0], ["K", "1b", 0, 0, 0.5], ["K", "2d", "1/3", "2/3", 0.1211], ["Te", "2d", "1/3", "2/3", 0.6419], ["O", "6g", 0.1058, 0.3792, 0.7635]], "relaxed_in": "r²SCAN", "starting_structure": "a measured one from the Crystallography Open Database"}, "values": {"host_band_gap_eV": 4.76, "stable_charges": [0, -1], "further_charges_may_be_stable": true, "transition_levels": [{"charges": "0/-1", "above_valence_band_eV": null, "below_conduction_band_eV": null}]}, "ground_state": {"method": "r²SCAN", "program": "our DFT code", "energy_above_hull_meV_per_atom": 0, "magnetic_order": "none"}, "notes_on_the_results": {"notes": ["Charges from +1 to −1 were calculated, in a supercell of 72 atoms whose images lie 10.9 Å apart. There, at one mean-value k-point, away from Γ, VASP relaxed ten defect structures with PBEsol, and then, with r²SCAN, the best at each charge that the defect held. A relaxation stops, often at its first step in the second functional, once it is predicted to gain under 4 meV more in the first or 8 meV in the second, and that gain is counted. One that runs out of steps may have up to 50 meV left. The size correction (after Kumagai and Oba) uses a static permittivity of 5.6 to 7.1 by axis. Of three sites it is on the one that is lowest at a charge of −1, by 0.09 and 0.20 eV in PBEsol. Its other charges were started only there, and on another site its levels may differ.", "VASP then ran HSE06 on two of the defect's structures and on the perfect cell, with the atoms held. Those are the states that were stable in r²SCAN or might become so, and the hybrid hasn't tested any other charge. The valence-band top is the perfect cell's highest level, moved by r²SCAN's step from its k-point to the true top, and the gap of 4.8 eV is HSE06's by our DFT code. These values leave out spin–orbit coupling, which hardly changes the ground state's gap.", "As the Fermi level rises through the gap, the defect's charge goes from 0 to −1. (0/−1) isn't settled: at a charge of 0, the study in r²SCAN, with self-interaction taken out, traps its hole, and the hybrid binds it less than that study does, and by under 0.6 eV if at all, on a structure from that study. It isn't known whether the defect can turn positive.", "Counting from the valence-band top, the study from r²SCAN's energies, in the same gap, has (0/−1) at 1.47 eV. That study's energy at a charge of 0 isn't plain r²SCAN's, whose self-interaction tends to spread a carrier. The trapped hole's energy is taken from its orbital, as calculated in the same structure without that carrier.", "At a charge of −1, its 6 nearest O (at first 2.83 Å away) move about 0.35 Å outwards.", "With self-interaction taken out, the study in r²SCAN traps a hole 1.47 eV from the valence-band top, at a charge of 0. Methods can differ by half an eV or more on such a carrier, even on one structure.", "These further numbers aren't settled. A state at a charge of 0 isn't counted, since a carrier is bound less than in r²SCAN with its self-interaction taken out. If it is counted, then by HSE06's own states, at 0 and −1, (0/−1) lies 0.48 eV above the valence-band top.", "No starting structure put a second hole into the first one's distortion, so a state with two may lie lower than any here, which would deepen its level or add one.", "HSE06 often makes so wide a gap too narrow, by a few tenths of an eV or, in the widest, by over 2 eV, so levels may lie further from one edge or both than is given, and one just inside the true gap may be missed.", "Another form of this crystal is 3 meV per atom lower, so this one may be unstable to a distortion that this supercell can't hold."]}, "run_times": {"this_property": ["Our DFT code, r²SCAN single point (12 atoms, 4×4×4 k-mesh): 8 s on 4 vCPUs (AMD EPYC).", "Our DFT code, HSE06 single point with band energies (12 atoms, 3×3×3 k-mesh, bands at 3 k-points): 43 s on 16 vCPUs (AMD EPYC).", "Our DFT code, r²SCAN single point with band energies (12 atoms, 81 k-points, bands at 4 k-points): 9 s on 4 vCPUs (AMD EPYC).", "Our DFT code, r²SCAN DFPT Γ-point phonons, permittivity and Born charges with their ground state (12 atoms, 4×4×4 k-mesh, further k-points of its own for the field's response): 24 s on 16 vCPUs (AMD EPYC).", "pydefect, finite-size charge corrections, 13 runs: 2 to 3 s each on 4 vCPUs, summing to 32 s.", "Its runs, timed or not, include those on the perfect crystal, and the semilocal search for the defect's structures."]}}